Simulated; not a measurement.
{"formula": "La3RuRh", "space_group": "P2_1/c", "property": "relaxed structure and formation energy", "method": {"name": "r²SCAN", "program": "dft", "known_error": "On alloys and other crystals with few anions or none in our tests, it missed measured formation enthalpies by 0.05 eV per atom and volumes by 1.5% on average. Its competing phases and elements may have used any of our builds. Put on one zero, their energies agreed within 0.13 meV per atom in nine of ten, but about one magnetic run in fifty ended in another state."}, "notes": ["The hull is built from a list of measured and predicted phases of these elements, in the same method. Most of those were relaxed by a learned potential and then loosely by DFT, which in a few left the potential's cell as it was.", "In our tests the cohesive energies of 22 transition metals missed by 0.4 eV per atom on average, and a compound carries its elements' errors in proportion.", "The states at the Fermi level are averaged over about 0.1 eV.", "A label such as La1 counts that element's sites, in the structure's order.", "The formation energy is relative to double hcp La, hcp Ru and fcc Rh.", "Our list of phases has no other structure of this formula, so none was compared."], "structure": {"cell": {"a": 8.782, "b": 7.575, "c": 8.593, "beta": 106.11}, "sites": [["La", "4e", 0.0432, 0.0077, 0.2231], ["La", "4e", 0.2927, 0.6743, 0.1044], ["La", "4e", 0.3488, 0.2086, 0.025], ["Ru", "4e", 0.03, 0.1893, 0.4922], ["Rh", "4e", 0.4069, 0.5231, 0.816]], "relaxed_in": "r²SCAN", "before_relaxation": {"source": "a calculated one from the Alexandria database", "space_group": "P2_1/c", "cell": {"a": 8.848, "b": 7.571, "c": 8.491, "beta": 105.89}, "sites": [["La", "4e", 0.0444, 0.0085, 0.2203], ["La", "4e", 0.2912, 0.6651, 0.1043], ["La", "4e", 0.3499, 0.1991, 0.0138], ["Ru", "4e", 0.0452, 0.1916, 0.5105], ["Rh", "4e", 0.4078, 0.5313, 0.8142]]}}, "values": {"formation_energy_eV_per_atom": -0.463, "energy_above_hull_meV_per_atom": 54, "cohesive_energy_eV_per_atom": 5.17, "band_gap_eV": 0.0, "states_at_fermi_level_per_eV_per_atom": 0.53, "unenhanced_sommerfeld_coefficient_mJ_per_K2_per_mol_of_atoms": 1.24, "density_g_per_cm3": 7.51, "volume_Å3_per_atom": 27.46, "magnetic_order": "none", "dimensions_of_bonding": 3, "is_polar": false, "nearest_neighbours_Å": {"La–Ru": 2.72, "La–Rh": 2.92}, "neighbours": {"La1": "4 Ru at 2.72 to 3.08 Å, 1 Rh at 3.08 Å and 9 La at 3.67 to 3.92 Å", "La2": "2 Ru at 2.73 and 3.55 Å, 3 Rh (1 at 2.92, 1 at 2.94 and 1 at 3.14 Å) and 6 La at 3.65 to 3.86 Å", "La3": "1 Ru at 2.84 Å, 3 Rh (1 at 2.98, 1 at 3.00 and 1 at 3.11 Å) and 6 La at 3.65 to 3.87 Å", "Ru": "7 La (6 at 2.72 to 3.08 and 1 at 3.55 Å) and 1 Ru at 2.93 Å", "Rh": "7 La at 2.92 to 3.14 Å and 1 Rh at 3.15 Å"}, "lowest_mixture_of_other_formulas": [{"formula": "La2Ru", "space_group": "Pnma", "share_of_atoms": 0.6, "formation_energy_eV_per_atom": -0.319, "structure_is_from": "OQMD"}, {"formula": "LaRh", "space_group": "P6_3/mmc", "share_of_atoms": 0.4, "formation_energy_eV_per_atom": -0.812, "structure_is_from": "Alexandria"}], "energy_above_that_mixture_meV_per_atom": 54}, "notes_on_the_results": {"notes": ["DFT reaches this structure both by itself and after a learned potential has taken the relaxation's first steps. No distortion of lower symmetry was looked for, except any that an order of spins or orbitals brings, so the crystal may be unstable against one.", "No lower state came from starting with parallel or opposed spins."]}, "run_times": {"relaxation_and_ground_state": ["The learned potential PET-MAD, first guess at the structure, which DFT may not use (20 atoms): 15 s on 4 vCPUs (Intel Xeon).", "r²SCAN single point, 12 runs (20 atoms): from 12 s (64 k-points, light settings) to 61 s (64 k-points, spin-polarised, light settings) on 16 vCPUs, summing to 7.2 min.", "r²SCAN relaxation, 4 runs (20 atoms): from 16 s (30 k-points, 4 steps) to 64 s (80 k-points, 9 steps) on 16 vCPUs (AMD EPYC), summing to 2.6 min.", "r²SCAN single point with band energies (20 atoms, 90 k-points, bands at 160 k-points): 89 s on 16 vCPUs (AMD EPYC).", "Together these used 3.0 vCPU-hours."]}}